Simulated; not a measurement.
{"formula": "Li4CoO4", "space_group": "P-1", "property": "relaxed structure and formation energy", "method": {"name": "r²SCAN+U (U = 2.3 eV on Co)", "program": "dft", "known_error": "On oxides and halides with a U in our tests, it missed measured formation enthalpies by 0.03 eV per atom and volumes by 1% on average. Its competing phases and elements may have used any of our builds. Put on one zero, their energies agreed within 0.13 meV per atom in nine of ten, but about one magnetic run in fifty ended in another state."}, "notes": ["A learned potential took the relaxation's first steps, and DFT finished it. No distortion of lower symmetry was looked for, except any that an order of spins or orbitals brings, so the crystal may be unstable against one.", "The hull is built from a list of measured and predicted phases of these elements, in the same method. Most of those were relaxed by a learned potential and then loosely by DFT, which in a few left the potential's cell as it was.", "The energies of the metals with a U, and of O₂, F₂ and Cl₂, each have a shift that is fitted to measured formation enthalpies.", "A label such as Li1 counts that element's sites, in the structure's order.", "The formation energy is relative to bcc Li, Co's fitted energy and O₂'s fitted energy.", "Its gap is called direct or indirect in the zone of the magnetic cell, which is twice as large as the crystal's primitive cell and folds its bands.", "In our tests on oxides, the gap in r²SCAN with a U missed measured ones by 0.5 eV on average, and was about as often too wide as too narrow.", "r²SCAN+U can choose the wrong magnetic order, or give one to a crystal that really has none."], "values": {"formation_energy_eV_per_atom": -1.744, "energy_above_hull_meV_per_atom": 54, "band_gap_eV": 1.78, "gap_is_direct": false, "least_direct_gap_eV": 1.81, "density_g_per_cm3": 2.85, "volume_Å3_per_atom": 9.75, "magnetic_order": "antiferromagnetic", "kind_of_order_is_decided_in_this_method": false, "net_moment_μB_per_formula_unit": 0.0, "dimensions_of_bonding": 3, "is_polar": false, "nearest_neighbours_Å": {"Co–O": 1.77, "Li–O": 1.94}, "neighbours": {"Li1": "4 O (3 at 1.94 and 1 at 1.98 Å) [LiO₄ tetrahedron, angles 98 to 119°]", "Li2": "5 O at 1.94 to 2.22 Å [LiO₅ square pyramid]", "Li3": "5 O (4 at 1.97 to 2.10 and 1 at 2.36 Å) [LiO₅ square pyramid]", "Li4": "4 O at 1.97 to 2.07 Å [LiO₄, with angles of 87 to 123°]", "Co": "4 O at 1.77 to 1.81 Å [CoO₄ tetrahedron, angles 102 to 116°]", "O1 and O4": "1 Co at 1.80 to 1.81 Å and 5 Li at 1.94 to 2.22 Å", "O2": "1 Co at 1.79 Å and 5 Li (4 at 1.94 to 2.10 and 1 at 2.36 Å)", "O3": "1 Co at 1.77 Å and 3 Li (1 at 1.94, 1 at 1.97 and 1 at 1.98 Å)"}, "shortest_distances_of_other_pairs_Å": {"Li–Co": 2.59, "Li–Li": 2.61}, "lowest_mixture_of_other_formulas": [{"formula": "Li2CoO3", "space_group": "C2/m", "share_of_atoms": 0.667, "formation_energy_eV_per_atom": -1.682, "structure_is_from": "the Materials Project"}, {"formula": "Li2O", "space_group": "Fm-3m", "share_of_atoms": 0.333, "formation_energy_eV_per_atom": -2.031, "structure_is_from": "the Materials Project"}], "energy_above_that_mixture_meV_per_atom": 54}, "structure": {"cell": {"a": 5.106, "b": 5.131, "c": 7.628, "alpha": 70.86, "beta": 82.96, "gamma": 68.38}, "sites": [["Li", "2i", 0.2203, 0.1104, 0.2067], ["Li", "2i", 0.2368, 0.9875, 0.5657], ["Li", "2i", 0.2451, 0.5785, 0.4144], ["Li", "2i", 0.2569, 0.7419, 0.9958], ["Co", "2i", 0.2208, 0.3375, 0.7697], ["O", "2i", 0.0033, 0.1178, 0.8064], ["O", "2i", 0.0171, 0.6937, 0.6227], ["O", "2i", 0.3394, 0.3428, 0.9764], ["O", "2i", 0.4926, 0.1991, 0.6129]], "relaxed_in": "r²SCAN+U (U = 2.3 eV on Co)", "before_relaxation": {"source": "a calculated one from the Open Quantum Materials Database", "space_group": "P-1", "cell": {"a": 5.093, "b": 5.12, "c": 7.618, "alpha": 71.15, "beta": 82.67, "gamma": 68.64}, "sites": [["Li", "2i", 0.2281, 0.1082, 0.2056], ["Li", "2i", 0.2353, 0.9842, 0.5698], ["Li", "2i", 0.2444, 0.5705, 0.4119], ["Li", "2i", 0.253, 0.7444, 0.9939], ["Co", "2i", 0.2204, 0.3382, 0.7692], ["O", "2i", 0.0048, 0.1135, 0.8068], ["O", "2i", 0.0113, 0.6914, 0.6239], ["O", "2i", 0.3419, 0.343, 0.9749], ["O", "2i", 0.4925, 0.2005, 0.6105]]}}, "notes_on_the_results": {"notes": ["Through its 4 to 5 O, each Li shares edges with 2 to 7 Li and 0 to 2 Co, and corners with 6 to 8 Li (Li–O–Li 87 to 172°) and 1 to 4 Co. Through its 4 O, Co shares edges with 3 Li, and corners with 12 Li.", "Learned potentials relaxed some other structures of this formula and put them higher, and DFT didn't calculate them. The nearest are in space groups Pm and P4_22_12, and are estimated to lie about 80 and 105 meV per atom higher.", "The relaxed crystal is itself among the listed phases, one from OQMD.", "Occupations of the d shells' natural orbitals, out of 1 for each spin, with U = 2.3 eV on Co: Co, majority 1.00 × 2, 0.99 × 3 and minority 0.44, 0.43, 0.42, 0.31, 0.30."]}, "run_times": {"relaxation_and_ground_state": ["The learned potential PET-OMat, first guess at the structure, which DFT may not use (18 atoms): 15 s on 4 vCPUs (Intel Xeon).", "r²SCAN+U single point, 19 runs (spin-polarised): from 7 s (36 atoms, 16 k-points, light settings) to 39 s (18 atoms, 280 k-points) on 16 vCPUs (Intel Xeon), summing to 4.3 min.", "r²SCAN+U single point, 3 runs (18 atoms, 32 k-points, light settings): from 8 s to 18 s (spin-polarised) on 4 vCPUs (Intel Xeon), summing to 44 s.", "r²SCAN+U relaxation (18 atoms, 60 k-points, spin-polarised, 5 steps): 21 s on 16 vCPUs (Intel Xeon).", "r²SCAN+U single point with band energies, 2 runs (36 atoms, 128 k-points, spin-polarised): 49 s (bands at 31 k-points) and 94 s (bands at 112 k-points) on 16 vCPUs (Intel Xeon).", "Together these used 2.0 vCPU-hours."]}}